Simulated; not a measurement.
{"fragment": "AlH3(N(CH3)3)", "formula": "AlC3H12N", "covered_by": "Co*, 16 in the cell, or 17.6 a nm²", "face": "CoAl(110)", "about": "Part of a network of reactions for the thermal atomic layer deposition of CoAl on itself. The slab was cut from the crystal at rev-vdW-DF2's lattice (a = 2.839 Å), and is 6.2 Å thick, with its lowest 50% of atoms held and Al and Co outermost. It's the face that NiAl and RhAl have lowest in rev-vdW-DF2, and its surface energy is 5% above that of CoAl's own lowest, (210), at the middle of the film's range of chemical potentials. In rev-vdW-DF2's tests of this slab with Cl, CO and an adatom, a finer k-mesh than the energies' moved an energy of adsorption by up to 0.02 eV (0.8%), a wider cell (where the site was the same) by 0.006 eV (0.3%), and more held layers by 0.04 eV (1.9%), where the percentages are of those energies' mean size. The clean slab has no moment in rev-vdW-DF2, but r²SCAN+rVV10 has a magnetic state that is 41 meV an atom lower, which isn't used.", "method": "Plane-wave PAW DFT in our DFT code. rev-vdW-DF2 made the structures and vibrations, from starts that learned potentials proposed, and r²SCAN+rVV10, optB88-vdW and RPBE are single points on those structures. optB88-vdW is close kin to rev-vdW-DF2, so their agreement shows little. RPBE has no dispersion, so it binds large fragments too weakly, to the slab and to each other. A star marks what is adsorbed. Energies are electronic, with no zero-point energy unless they say so. PET-MAD ran with D3 dispersion. The slab is Al32Co32, with its lowest 32 atoms held, in a cell of 0.91 nm² by 27.5 Å, with a dipole correction. Its k-mesh is 2×2 shifted for structures and 3×3 shifted for energies, which are extrapolated from a Gaussian smearing of 0.2 eV. Each energy had a search for lower electronic states. rev-vdW-DF2's also tested for a magnet, and the other methods have spin only where it found one. In a bond or a structure the slab's atoms are marked (s) and the layer's (l), and z is from the slab's highest atom under the layer alone. Atoms count as bonded within 1.22 times the sum of their covalent radii plus 0.1 Å, and hollows of different stacking aren't told apart. Wavenumbers are with the slab held still, so by the reduced mass the stretch of a bond to one of its atoms is too low, by up to about half where that atom is much the lighter. The layer is held still too, so the stretch of a heavy atom's bond to one of its light atoms can be several times too low. The layer serves as the surface. Its atoms stay near their places in the lowest arrangement found in which all touch the slab, and none of the slab's moves by over about 1.8 Å. Each energy is taken against that layer alone. Whatever the equation names is added to the whole layer. Whether such a layer would form, or last at a process's temperature, isn't tested here.", "the_layer_alone_in_rev-vdW-DF2": {"copies_by_their_bonds": {"Co to 2 Al and 2 Co": 16}, "contacts_of_bonding_length_between_copies": {"Co–Co": 32}}, "known_errors": ["Against 9 binding energies of H, O and small molecules on Ru, Rh and Ir, derived from measurements, the mean absolute error was 0.33 eV (29% of the mean size) in rev-vdW-DF2, 0.49 (43%) in r²SCAN+rVV10, 0.33 (29%) in optB88-vdW and 0.29 (25%) in RPBE. In rev-vdW-DF2, all of them were too strong. RPBE's error is mostly that of NH₃ and two alkanes, which it binds too weakly or not at all. In rev-vdW-DF2, 7 differences between them of over 0.2 eV (0.61 on average) were 25% off, and 100% had the right sign. So rev-vdW-DF2 missed our pass mark (0.2 eV and 25%, with differences under 50% off and 85% right in sign). Trends between faces are barely tested. No measured case had a halogen, a precursor or a large ligand, or was on Mo or a compound.", "In all 26 whole reactions that were checked against tabulated enthalpies (of metal halides, carbonyls and RuO₄), all four methods put the way from the gaseous precursor to the film too far uphill, by a mean 1.6 to 1.9 eV a molecule (47% to 57% of the mean size). Their spread doesn't show this error, and how it's shared among the steps is unknown.", "That check is of clean faces. Among spectators only two values were checked, water's binding among O on Ru and CO's barrier to burning among O on Rh (with 0.44 of a layer, against the measured 0.5), and the mean absolute error was 0.18 eV (20% of the mean size) in rev-vdW-DF2, 0.33 (37%) in r²SCAN+rVV10, 0.18 (21%) in optB88-vdW and 0.27 (30%) in RPBE. These are too few for a pass.", "A lower arrangement may exist. A fragment that is no step's reactant has seldom had such a start.", "Of 161 random states and tops on covered faces, a search twice as long from another seed found one lower by over 0.1 eV for 29 (18%), by 1.12 eV at most, and only a higher one for 25. It found one for 1 of the 2 that had none.", "In 14 random cases with no spin in the narrower cells, VASP's r²SCAN+rVV10 gave the saddles' heights over their two ends within 0.008 eV of this program's on average (1.0% of their mean size), and 0.04 eV at worst."], "search": "The learned potential PET-MAD relaxed 112 starts, and then 96 changes to the lowest. The starts brought the free molecule down onto the layer, so a lower form may lie behind a barrier. Another learned potential relaxed the lowest again, with more starts. DFT relaxed 6 of the proposed structures. The given state is from one that was taken from the path of a step.", "reaction": "AlH3(N(CH3)3)(g) → AlH3(N(CH3)3)*", "its_energy_eV": {"covered": {"rev-vdW-DF2": -3.03, "optB88-vdW": -2.83, "RPBE": -1.7, "signs": "agree"}, "clean": {"rev-vdW-DF2": -3.44, "r²SCAN+rVV10": -3.92, "optB88-vdW": -3.29, "RPBE": -2.48}}, "rise_from_the_clean_face_eV": {"rev-vdW-DF2": 0.41, "optB88-vdW": 0.46, "RPBE": 0.77, "range": "0.36 eV, 66% of their mean size (0.05 eV without RPBE)", "signs": "agree"}, "in_rev-vdW-DF2": {"bonded": "Al to 4 Co; H to 3 Co; H to 1 Co (×2)", "bonded_on_the_clean_face": "Al to 2 Al and 2 Co; H to 1 Co (×2)", "bonds_to_the_slab_Å": {"Al1–Co(l)": [2.36, 2.41, 2.41, 2.63], "H15–Co(s)": [1.64], "H15–Co(l)": [1.7, 1.82], "H16–Co(l)": [1.56], "H17–Co(l)": [1.58]}, "own_bonds_Å": {"Al1–N6": 2.02, "C2–N6": 1.49, "N6–C7": 1.49, "N6–C11": 1.49, "Al1–H15": 1.98, "Al1–H16": 1.89, "Al1–H17": 1.83}, "bader_charge_e": 0.56, "bader_charges_e": {"Al1": 1.89, "C2": 0.28, "N6": -1.15, "C7": 0.27, "C11": 0.27}, "work_function_eV": {"the_layer_alone": 5.24, "with_it": 2.96}, "moment_of_the_cell_μB": {"the_layer_alone": 33.8, "with_it": 30.97}, "wavenumbers_cm-1": "44 49 57 134 141 164 232 246 266 282 287 317 376 400 409 411 509 535 749 799 830 907 976 981 1037 1083 1084 1222 1227 1227 1317 1392 1393 1423 1431 1432 1434 1450 1453 1463 1587 1637 2923 2926 2932 3010 3011 3014 3036 3037 3044", "structure_Å": "Al1 0.00 0.00 3.56; C2 -0.99 -0.14 6.27; H3 -0.83 -0.07 7.36; H4 -1.35 -1.14 6.01; H5 -1.74 0.60 5.96; N6 0.28 0.12 5.56; C7 0.78 1.49 5.88; H8 0.98 1.57 6.96; H9 0.03 2.23 5.57; H10 1.70 1.68 5.31; C11 1.31 -0.89 5.94; H12 2.23 -0.70 5.37; H13 1.51 -0.83 7.02; H14 0.94 -1.89 5.68; H15 -0.23 0.06 1.60; H16 -1.49 1.16 3.59; H17 -0.86 -1.62 3.62; Co(l) -0.87 -1.58 2.04; Co(l) -1.49 1.12 2.03; Co(l) 1.19 1.31 1.93; Co(l) 1.80 -1.16 2.03; Co(s) 0.05 -0.05 -0.01"}, "doubts": ["Some of these results are doubtful; see the notes after them."], "notes_on_the_results": {"doubts": ["AlH3(N(CH3)3)* has a moment, but r²SCAN+rVV10 would make the whole slab a magnet. So that method ran without spin, and its energy includes rev-vdW-DF2's change with spin, of -4.13 eV.", "AlH3(N(CH3)3)* has a moment in RPBE that differs from rev-vdW-DF2's by over 2 μB, so that energy may include the slab's own magnetism.", "In rev-vdW-DF2 1 of 6 starts of AlH3(N(CH3)3)* didn't stay as they were. The lowest of those became AlH(N(CH3)3)* + 2 H*, 0.18 eV below the given state, which may be short-lived.", "On PET-MAD 66 of 112 starts of AlH3(N(CH3)3)* broke up, so it may split as it lands. Its state is only the lowest that stayed whole.", "On PET-MAD 21 of 112 starts of AlH3(N(CH3)3)* on the clean face broke up, so it may split as it lands. Its state is only the lowest that stayed whole.", "The layer alone has a moment, but r²SCAN+rVV10 would make the whole slab a magnet. So that method ran without spin, and its energy includes rev-vdW-DF2's change with spin, of -5.00 eV.", "The layer alone has a moment in RPBE that differs from rev-vdW-DF2's by over 2 μB, so that energy may include the slab's own magnetism."]}, "run_times": ["a search for a fragment's layers with the learned potential PET-MAD (85 atoms): 2,120 s on 16 vCPUs (AMD EPYC).", "anneals by molecular dynamics, and relaxations with a learned potential, and not DFT (80 atoms): 112 s on one shared H100.", "relaxations with a learned potential, and not DFT, 2 runs (80 to 97 atoms): 1 to 15 s each on one shared H100.", "rev-vdW-DF2 relaxation of a slab in our DFT code, 11 runs (80 to 97 atoms): 163 to 1,075 s each on 16 vCPUs (AMD EPYC, Intel Xeon).", "rev-vdW-DF2 single point on a slab in our DFT code, with a search for lower electronic states, 7 runs (80 to 97 atoms): 59 to 406 s each on 16 vCPUs (AMD EPYC, Intel Xeon).", "a search for a fragment's poses with the learned potential PET-MAD (97 atoms): 820 s on 16 vCPUs (AMD EPYC).", "r²SCAN+rVV10 single point on a slab in our DFT code, with a search for lower electronic states, 2 runs (80 to 97 atoms): 167 to 231 s each on 16 vCPUs (AMD EPYC, Intel Xeon).", "optB88-vdW single point on a slab in our DFT code, with a search for lower electronic states, 2 runs (80 to 97 atoms): 235 to 373 s each on 16 vCPUs (AMD EPYC).", "RPBE single point on a slab in our DFT code, with a search for lower electronic states, 2 runs (80 to 97 atoms): 241 to 362 s each on 16 vCPUs (Intel Xeon).", "rev-vdW-DF2 force constants of an adsorbate by finite differences in our DFT code, 3 runs (97 atoms): 825 to 1,280 s each on 16 vCPUs (AMD EPYC, Intel Xeon)."]}